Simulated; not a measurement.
{"formula": "Ti3O5", "space_group": "C2/m", "property": "surface energy and work function", "of": {"face": "(0 0 1)", "terminations": ["O, with TiO at 0.44 Å beneath it as cut", "TiO, with O at 1.15 Å beneath it as cut"]}, "method": {"name": "r²SCAN on a slab", "program": "dft", "known_error": "In our r²SCAN tests on four faces of Fe and Ni, work functions were 0.25 to 1.0 eV too low, and Fe's mean surface energy matched measurement; other magnets' are untested."}, "notes": ["Those differ slightly, which adds to the error of any difference between the runs, and can by itself fail a check.", "The slab was started in the crystal's magnetic order, and no other was tried at the face.", "The surface stress is rough: in our test on one face of a metal, it went from 0.8 to 1.9 N/m with the mesh and the thickness.", "The moments are sizes, for each element's outermost atoms, however deep those lie. Each is within a sphere whose radius is about 0.4 of its atom's shortest bond, so a change in that bond at the face changes the value by that alone.", "The cut breaks 16.3 Ti–O (1.98 to 2.17 Å) bonds per nm², for the two new faces together.", "The slab's two sides differ, so its energy and stress are their means, and any pair of numbers is in the order of the terminations.", "The slab's atoms weren't shaken in DFT, so any distortion that orders the orbitals at the face may have been missed. In our tests with a U on six faces whose ions have a choice of orbitals, shaking lowered two surface energies, by 12 and 23%.", "The slab is bare and stoichiometric. A learned potential (PET-OMat) chose its cut and starting positions, from which r²SCAN relaxed it, with its middle held. A reconstruction may have been missed, and no other thickness was tried.", "The remaining notes are on the crystal's structure and ground state.", "Without a U, r²SCAN can turn an insulating oxide or halide with moments into a metal.", "r²SCAN can give a metal moments that are too large, or that the real one lacks, and can choose the wrong order."], "caution": "Some of these results are doubtful; see the notes after them.", "structure": {"cell": {"a": 9.762, "b": 3.779, "c": 9.96, "beta": 91.56}, "sites": [["Ti", "4i", 0.1287, 0, 0.0521], ["Ti", "4i", 0.1348, 0, 0.4348], ["Ti", "4i", 0.1968, 0, 0.7561], ["O", "4i", 0.0465, 0, 0.8685], ["O", "4i", 0.0512, 0, 0.6132], ["O", "4i", 0.2338, 0, 0.2507], ["O", "4i", 0.3114, 0, 0.5729], ["O", "4i", 0.3227, 0, 0.9386]], "relaxed_in": "r²SCAN", "starting_structure": "a calculated one from the Materials Project", "slab": {"atoms": 64, "thickness_A": 19.9, "surface_cell": {"a": 3.78, "b": 9.76, "gamma": 90.0}}}, "values": {"mean_surface_energy_J_per_m2": 1.03, "work_function_eV": [3.91, 2.43], "mean_tensile_surface_stress_averaged_over_directions_N_per_m": 0.4, "outer_atoms_move_out_from_slab_middle_A": [{"O": -0.01}, {"Ti": -0.41, "O": -0.13}], "moment_within_spheres_of_topmost_atoms_μB": [{"Ti": 0.08}, {"Ti": 0.06}], "their_moment_within_spheres_in_the_crystal_μB": [{"Ti": 0.28}, {"Ti": 0.42}]}, "ground_state": {"method": "r²SCAN", "program": "dft", "energy_above_hull_meV_per_atom": 11, "magnetic_order": "antiferromagnetic", "kind_of_order_is_decided_in_this_method": false}, "notes_on_the_results": {"notes": ["In r²SCAN+U (U = 1.4 eV on Ti) the crystal has a gap of 0.36 eV. Here it's relaxed and cut without the U, which our slabs keep only for closed shells, or for magnets with a clear gap. The slab's d or f electrons may still have settled in other orbitals than the crystal's, which isn't checked directly.", "Another cut of this face gives 1.02 J/m², as the mean of its two sides.", "The remaining notes are on the crystal's structure and ground state.", "Another structure of this formula, a measured one (COD 2310725) in space group C2/m too but with its atoms arranged differently, lies 6 meV per atom below the crystal.", "The magnetic order is undecided, since the lowest states are too close to rank with confidence."]}, "run_times": {"this_property": ["The learned potential PET-OMat, first guess at the structure, which DFT may not use (32 atoms): 13 s on 4 vCPUs (AMD EPYC).", "The learned potential PET-OMat, screening and relaxations of candidate slabs, 4 runs: from 61 s (at most 96 atoms, 1 face) to 4.6 min (at most 96 atoms, 8 faces) on 16 vCPUs, summing to 12 min.", "r²SCAN relaxation in a fixed cell, 3 runs (spin-polarised, cell with vacuum): from 6.0 min (64 atoms, 40 k-points, 7 steps) to 21 min (64 atoms, 30 k-points, 14 steps) on 16 vCPUs (AMD EPYC), summing to 38 min.", "r²SCAN single point, 2 runs (64 atoms, spin-polarised, cell with vacuum): 41 min (90 k-points) and 58 min (60 k-points) on 16 vCPUs (AMD EPYC).", "r²SCAN single point, 5 runs (spin-polarised): from 2.0 min (32 atoms, 630 k-points) to 8.4 min (64 atoms, 90 k-points, cell with vacuum) on 16 vCPUs (AMD EPYC), summing to 22 min.", "r²SCAN relaxation in a fixed cell (64 atoms, 40 k-points, spin-polarised, cell with vacuum, 7 steps): 62 min on 16 vCPUs (AMD EPYC).", "Together these used 62 vCPU-hours.", "These runs were for 4 cuts of its faces together."]}}